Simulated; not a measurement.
{"formula": "Cu2HgSnSeS3", "space_group": "Cm", "property": "point defect", "of": {"defect": "Hg vacancy"}, "method": {"name": "HSE06 supercell at one k-point, with the atoms held where r²SCAN left them after a search in PBEsol, and corrected for its size", "program": "VASP 6.6.1, with our DFT code for the band gap and the permittivities, and pydefect 0.10.1 for the correction", "known_error": "This sort of defect wasn't checked systematically, but donors' levels deeper than 0.1 eV were 0.3 eV from measured ones on average, and anion vacancies' 0.5 eV; those tests had no host whose gap r²SCAN closes."}, "notes": ["Charges from +2 to −2 were calculated, in a supercell of 48 atoms whose images lie 10.5 Å apart. There, at one mean-value k-point, away from Γ, VASP relaxed 20 defect structures with PBEsol, and then, with r²SCAN, the best at each charge that the defect held. A relaxation stops, often at its first step in the second functional, once it is predicted to gain under 4 meV more in the first or 8 meV in the second, and that gain is counted. One that runs out of steps may have up to 50 meV left. The size correction (after Kumagai and Oba) uses a static permittivity of 14.2 to 17.0 by axis, from our DFT code's perturbation theory with r²SCAN. That functional gives this crystal next to no gap, so the permittivity is a rough one, from a coarse k-mesh that avoids the points of high symmetry.", "The remaining notes are on the crystal's structure and ground state.", "r²SCAN puts Cu's and Ag's filled d levels too high, so such a compound's gap is typically 0.6 to 1.1 eV too narrow, and can close."], "caution": "Some of these results are doubtful; see the notes after them.", "structure": {"cell": {"a": 7.993, "b": 7.996, "c": 6.811, "beta": 125.59}, "sites": [["Cu", "4b", 0, 0.2354, 0], ["Hg", "2a", 0.4927, 0, 0.4815], ["Sn", "2a", 0.9855, 0, 0.4834], ["Se", "2a", 0.3779, 0, 0.7762], ["S", "2a", 0.8892, 0, 0.7654], ["S", "4b", 0.351, 0.2607, 0.2053]], "relaxed_in": "r²SCAN", "starting_structure": "a calculated one from the Open Quantum Materials Database"}, "values": {"host_band_gap_eV": 0.62, "further_charges_may_be_stable": true}, "ground_state": {"method": "r²SCAN", "program": "our DFT code", "energy_above_hull_meV_per_atom": 26, "magnetic_order": "none"}, "notes_on_the_results": {"notes": ["VASP then ran HSE06 on three of the defect's structures and on the perfect cell, with the atoms held. Those are the states that were stable in r²SCAN or might become so, and the hybrid hasn't tested any other charge. The valence-band top is the perfect cell's highest level, moved by r²SCAN's step from its k-point to the true top, and the gap of 0.6 eV is HSE06's by our DFT code. Spin–orbit coupling is left out, and may narrow that gap by up to a few tenths of an eV.", "A carrier is widely spread in the hybrid. In so small a cell its exchange with itself and the size correction then make its level too deep, so that isn't settled. In our tests such acceptors came out 0.15 to 0.35 eV deeper than measured.", "As the Fermi level rises through the gap, the defect's charge goes from 0 to −1, then −2. (0/−1) isn't settled: at a charge of 0, a further hole may well be held like the one before it, but this method can't show by how much. (−1/−2) isn't settled, and came out 0.35 eV above the valence-band top and 0.27 eV below the conduction-band bottom. It isn't known whether the defect can turn positive.", "Counting from the valence-band top, the study from r²SCAN's energies, in the same gap, has (0/−1) at 0.20 eV; (−1/−2) shallow, about 0.2 eV from the valence-band top by a hydrogen-like model.", "At a charge of −2, its 3 nearest S (at first 2.58 Å away) move about 0.15 Å inwards, and its nearest Se (at first 2.65 Å away) moves about 0.3 Å inwards. At a charge of −1, with one unpaired electron and 46% of the atoms' spin on one Se, six Cu and one S, its 3 nearest S (at first 2.58 Å away) move about 0.15 Å inwards, and its nearest Se (at first 2.65 Å away) moves about 0.25 Å inwards.", "At a charge of −1 a carrier has a wide orbital, which in so small a cell gains up to 0.12 eV too much by exchange with itself, so it may be bound that much less.", "At a charge of 0 or above, the vacancy's holes can bond the anions around it in many ways. So further starting structures brought those anions together, or moved one towards the empty site. The most promising new structures, if any, were also relaxed in r²SCAN, and count where it finds them clearly lower. A still lower one isn't ruled out. That near the conduction-band bottom, and at so high a charge, (−1/−2) may not lie in the gap at all, given the error of the correction for the cell's size.", "These further numbers aren't settled. By HSE06's own states, at 0, −1 and −2, (0/−1) lies 0.00 eV inside the valence band. The energy of so spread a hole depends on the cell. At its one k-point, the perfect crystal's highest filled level lies 0.14 eV below the valence-band top, and the hole gains up to 0.12 eV by exchange with itself.", "In r²SCAN the crystal's bands meet or nearly do, so its step to the valence-band top is rough."]}, "run_times": {"this_property": ["Our DFT code, r²SCAN single point (8 atoms, 60 k-points): 6 s on 4 vCPUs (AMD EPYC).", "Our DFT code, HSE06 single point with band energies, 2 runs (8 atoms, 80 k-points): 1.7 min (bands at 5 k-points) and 2.6 min (bands at 2 k-points) on 16 vCPUs (Intel Xeon).", "Our DFT code, HSE06 single point (8 atoms, 80 k-points): 80 s on 16 vCPUs (Intel Xeon).", "Our DFT code, r²SCAN single point with band energies (8 atoms, 5×5×5 k-mesh, bands at 4 k-points): 12 s on 4 vCPUs (AMD EPYC).", "Our DFT code, r²SCAN DFPT permittivity and Born charges with their ground state (8 atoms, 48 k-points): 3.1 min on 16 vCPUs (Intel Xeon).", "Our DFT code, r²SCAN DFPT Γ-point phonons with their ground state (8 atoms, 48 k-points): 11 min on 16 vCPUs (Intel Xeon).", "pydefect, finite-size charge corrections, 15 runs: 2 to 3 s each on 4 vCPUs, summing to 31 s.", "Its runs, timed or not, include those on the perfect crystal, and the semilocal search for the defect's structures."]}}